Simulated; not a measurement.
{"formula": "BaCaGa2Al2", "space_group": "P-3m1", "property": "orbital make-up of the electronic states", "method": {"name": "r²SCAN, with Löwdin's projections of the states", "program": "our DFT code", "known_error": "In our tests on 61 crystals, our DFT code and VASP agreed within 0.05 eV on a centre and 1 point on a share nine times in ten, but another choice of orbitals often changes a share by 10 to 60% of itself, and typically moves a centre by 0.1 eV, or by 0.3 for an early metal's d and 0.7 for a metal's p."}, "notes": ["Our DFT code projects the states on free atoms' orbitals, made orthogonal by Löwdin's method, and our own script averages over energy, so counts and shares are approximate.", "A shell's centre is the mean energy of the middle 80% of its filled states, over all its element's atoms, and its marks are the means around their 10% and 90% points. Its count includes its share of the bonds, so a formally empty shell has one too.", "Energies are from the Fermi level, and states are counted down to −17 eV. A shell may have gaps between its marks, so its centre is a mean and needn't be a level. Weight in a distant band can pull a mark far out, and the centre too.", "Densities of states are of both spins, and are converged to about 5%, except beside narrow peaks and in dips. Those at the Fermi level are averaged over about 0.1 eV, so beside a steep edge they take in its tail.", "The rest of the states lies in shells that aren't named, such as most elements' outer s, or in no orbital, as between the atoms. Most metals' empty p shells aren't projected on, so their neighbours' counts and shares take in part of that weight.", "The empty d shells of Ba and Ca are projected on for the shares, and not for the counts.", "The d shells of Ba and Ca are wide enough to take in part of the neighbours' states, so their weight at the Fermi level can be too high.", "These states are calculated without spin–orbit coupling, which would split Ba 5p."], "structure": {"cell": {"a": 4.397, "c": 9.516}, "sites": [["Ba", "1a", 0, 0, 0], ["Ca", "1b", 0, 0, 0.5], ["Ga", "2d", "1/3", "2/3", 0.276], ["Al", "2d", "1/3", "2/3", 0.7264]], "relaxed_in": "r²SCAN", "starting_structure": "a calculated one from the Alexandria database"}, "values": {"filled_shells": {"Ba 5p": {"electrons_per_atom": 6.0, "centre_eV": -13.68, "lower_mark_eV": -13.9, "upper_mark_eV": -13.3}, "Ga 4s": {"electrons_per_atom": 1.2, "centre_eV": -6.45, "lower_mark_eV": -7.9, "upper_mark_eV": -2.9}, "Ga 4p": {"electrons_per_atom": 2.8, "centre_eV": -1.95, "lower_mark_eV": -5.3, "upper_mark_eV": -0.3}, "Al 3p": {"electrons_per_atom": 2.4, "centre_eV": -2.26, "lower_mark_eV": -6.9, "upper_mark_eV": -0.4}}, "states_at_the_fermi_level_per_eV_per_atom": 0.47, "mean_states_per_eV_per_atom_in_ranges_from_the_fermi_level": {"−1.5 to 0 eV": 0.64, "−0.3 to 0 eV": 0.55, "0 to 0.3 eV": 0.46, "0 to 1.5 eV": 0.39}, "shares_at_the_fermi_level_percent": {"Ga 4p": 34, "Al 3p": 31, "Ba 5d": 19, "Ca 3d": 13, "Ga 4s": 1, "the rest": 3}, "states_at_the_fermi_level_per_eV_per_atom_of_its_element": {"Ba 5d": 0.52, "Ca 3d": 0.36, "Ga 4s": 0.007, "Ga 4p": 0.48, "Al 3p": 0.43}}, "ground_state": {"method": "r²SCAN", "program": "our DFT code", "energy_above_hull_meV_per_atom": 33, "magnetic_order": "none"}, "notes_on_the_results": {"notes": ["Within 1.5 eV of the Fermi level the density of states, per eV and atom and averaged over about 0.1 eV, is highest (0.86) at −0.40 eV. It stays above half of that from −1.48 to +0.23 eV. Within 1.5 eV of the Fermi level it is lowest (0.30) at the upper end of that range."]}, "run_times": {"this_property": ["Our DFT code, r²SCAN single point with density of states, 2 runs (6 atoms, 324 k-points, 2,023-point k-mesh for the density of states): 11 to 12 s each on 16 vCPUs (AMD EPYC).", "Of these, the runs added for the analysis of the shells (methods run: r²SCAN) used 2.9 vCPU-minutes.", "Of these, the runs added for the analysis of the Fermi level (methods run: r²SCAN) used 3.2 vCPU-minutes.", "A calculation may also rest on runs that weren't added for it."]}}